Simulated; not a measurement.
{"formula": "Tl2Pu2TeSe6", "space_group": "C2/m", "property": "orbital make-up of the electronic states", "method": {"name": "r²SCAN+rVV10, with Löwdin's projections of the states", "program": "our DFT code", "known_error": "In our tests on 61 crystals, our DFT code and VASP agreed within 0.05 eV on a centre and 1 point on a share nine times in ten, but another choice of orbitals often changes a share by 10 to 60% of itself, and typically moves a centre by 0.1 eV, or by 0.3 for an early metal's d and 0.7 for a metal's p."}, "notes": ["Our DFT code projects the states on free atoms' orbitals, made orthogonal by Löwdin's method, and our own script averages over energy, so counts and shares are approximate.", "A shell's centre is the mean energy of the middle 80% of its filled states, over all its element's atoms, and its marks are the means around their 10% and 90% points. Its count includes its share of the bonds, so a formally empty shell has one too.", "Energies are from the valence-band top, and states are counted down to −12 eV, or −17 for Tl 6s, Tl 6p, Pu 6d, Te 5s, Te 5p and Se 4p. A shell may have gaps between its marks, so its centre is a mean and needn't be a level. Weight in a distant band can pull a mark far out, and the centre too.", "In reality the 5f states of Pu are much changed by spin–orbit coupling and by correlation, which are left out, so their figures are only a rough guide.", "The shares of the highest filled and the lowest empty state are means over any states that are degenerate with them. Those within 0.3 eV can differ, since a flatter band nearby can outweigh that state.", "The rest of the states lies in shells that aren't named, such as most elements' outer s, or in no orbital, as between the atoms. Most metals' empty p shells aren't projected on, so their neighbours' counts and shares take in part of that weight.", "The d shell of Pu is wide enough to take in part of the neighbours' states, so its weight in the filled states can be too high.", "These states are calculated without spin–orbit coupling, which would split Se 4p, Te 5p and Tl 6p, and could mix or swap the make-up of the band edges.", "The remaining notes are on the crystal's structure and ground state.", "A partly filled 5f shell has several states in r²SCAN, and a calculation can end in one that is up to 0.1 eV per atom above the lowest, with another gap and another ranking of the magnetic orders.", "r²SCAN puts the filled 5f levels of plutonium too high and the empty ones too low, so the real gap may be much wider than r²SCAN's.", "The ground state's two gaps alone don't show whether spin–orbit coupling has inverted the bands.", "With spin–orbit coupling a gap in r²SCAN+rVV10 is usually too narrow, unless the bands are inverted, so it needn't be nearer the real one than the gap without.", "r²SCAN+rVV10 can choose the wrong magnetic order, or give one to a crystal that really has none."], "caution": "The crystal's structure or ground state is in some doubt; see the notes after the results.", "structure": {"cell": {"a": 7.263, "b": 12.652, "c": 7.891, "beta": 108.99}, "sites": [["Tl", "4g", 0, 0.1734, 0], ["Pu", "4h", 0, 0.3328, 0.5], ["Te", "2c", 0, 0, 0.5], ["Se", "4i", 0.2487, 0, 0.2894], ["Se", "8j", 0.2359, 0.1591, 0.7093]], "relaxed_in": "r²SCAN+rVV10", "starting_structure": "a calculated one from the Alexandria database"}, "values": {"filled_shells": {"Tl 6s": {"electrons_per_atom": 1.9, "centre_eV": -4.82, "lower_mark_eV": -6.2, "upper_mark_eV": -1.2}, "Tl 6p": {"electrons_per_atom": 1.0, "centre_eV": null, "lower_mark_eV": null, "upper_mark_eV": -1.7}, "Pu 6d": {"electrons_per_atom": 2.0, "centre_eV": null, "lower_mark_eV": null, "upper_mark_eV": -1.4}, "Pu 5f": {"electrons_per_atom": 5.3, "centre_eV": -0.69, "lower_mark_eV": -1.9, "upper_mark_eV": -0.2}, "Te 5s": {"electrons_per_atom": 2.0, "centre_eV": -11.66, "lower_mark_eV": -14.5, "upper_mark_eV": -3.0}, "Te 5p": {"electrons_per_atom": 3.1, "centre_eV": null, "lower_mark_eV": null, "upper_mark_eV": -3.5}, "Se 4p": {"electrons_per_atom": 4.4, "centre_eV": -2.55, "lower_mark_eV": -5.0, "upper_mark_eV": -1.3}}, "shares_within_0.3_eV_of_the_valence_band_top_percent": {"Pu 5f": 89, "Se 4p": 8, "Pu 6d": 1, "Te 5p": 1, "the rest": 1}, "shares_within_0.3_eV_of_the_conduction_band_bottom_percent": {"Pu 5f": 80, "Te 5p": 5, "Se 4p": 5, "Tl 6p": 4, "Pu 6d": 4, "the rest": 2}, "shares_of_the_highest_filled_state_percent": {"Pu 5f": 57, "Se 4p": 34, "Pu 6d": 5, "Te 5p": 1, "Tl 6s": 1, "the rest": 1}, "shares_of_the_lowest_empty_state_percent": {"Pu 5f": 39, "Te 5p": 19, "Tl 6p": 15, "Se 4p": 12, "Pu 6d": 11, "the rest": 4}, "other_spins_edge_below_the_valence_band_top_eV": 0.59, "other_spins_edge_above_the_conduction_band_bottom_eV": 0.26, "top_and_bottom_have_opposite_spins": false}, "ground_state": {"method": "r²SCAN+rVV10", "program": "our DFT code", "energy_above_hull_meV_per_atom": 74, "magnetic_order": "ferromagnetic", "kind_of_order_is_decided_in_this_method": false}, "notes_on_the_results": {"notes": ["Part of Tl 6p lies far down, among the s bands, which pull its lower mark down to −12.9 eV, and can pull its centre too, which comes out at −4.35 eV, so neither is given as a value.", "Part of Pu 6d lies far down, among the s bands, which pull its lower mark down to −13.0 eV, and can pull its centre too, which comes out at −4.65 eV, so neither is given as a value.", "Part of Te 5p lies far down, among the s bands, which pull its lower mark down to −10.1 eV, and can pull its centre too, which comes out at −5.11 eV, so neither is given as a value.", "The remaining notes are on the crystal's structure and ground state.", "The ground state's moments on plutonium are the spins alone, without the orbital moments that spin–orbit coupling brings. The real moments on plutonium, and their order, may be quite different, or they may vanish.", "The magnetic order is undecided, since the lowest states are too close to rank with confidence.", "The magnetic order is in doubt, since the runs that ranked the orders may have filled the orbitals differently."]}, "run_times": {"this_property": ["Our DFT code, r²SCAN+rVV10 single point with density of states (11 atoms, 100 k-points, 648-point k-mesh for the density of states, spin-polarised): 6.9 min on 16 vCPUs (Intel Xeon)."]}}